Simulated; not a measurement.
{"material": "amorphous La₀.₅Y₀.₅O₁.₀₉N₀.₂₇ on 4H-SiC", "family": "amorphous insulators on GaN and silicon carbide", "design": {"channel": "4H-SiC", "host": "La", "guest": "Y", "share": 0.5, "nitrogen": 0.2}, "what": "one cell of amorphous La₀.₅Y₀.₅O₁.₀₉N₀.₂₇", "formula": "La20Y20N10O45", "method": "Quenched from the melt with the learned potential PET-MAD, which also gave the vibrations, and relaxed with its cell in r²SCAN (our DFT code). The gap with vibrations is from one snapshot, so its difference from the gap at rest is noisy. A gap is at Γ. It passes over one filled level for every 20 anions, and up to as many empty ones that are spread over fewer than ten atoms. The optical permittivity is from r²SCAN in VASP.", "check_against_measurements": {"summary": "Barriers for holes were compared with 18 photoemission values from three groups, mostly of simple oxides on GaN. A change of insulator within one group's values was 0.63 eV off, against 1.03 eV for predicting no change, but among the metal oxides alone it was hardly better than predicting no change. Barriers for electrons failed the same check (1.6 eV off, no better than no change), and oxynitrides, the interface's own dipole and the other properties are unchecked.", "properties": {"barrier for holes": {"bar": "missed, with an error in a change of 0.63 eV, where 0.5 was allowed and predicting no change gives 1.03", "least_change_taken_as_resolved": "0.65 eV"}}, "failed": {"barrier for electrons": "an error in a change of 1.63 eV, against a bar of 0.50 and 1.60 for predicting no change"}}, "known_limit": "Against 12 measured cases on GaN and SiC, ten of this method's conduction edges were within about 0.8 eV, as often high as low. MgO's was about 3 eV too low, and that of an oxide of Al and Ti 1.5 eV too high. So a change in the barrier for electrons between insulators was no better than predicting none.", "caveats": ["By our own rule, a cell is partly crystallised if its cations' strongest Bragg peak is over half a perfect crystal's. Glassy ones have 0.15 to 0.4 of it, and some lie between.", "The hybrid's gaps of these glasses can miss those of real films by about 2 eV either way. Silica's is 9.9 eV against a measured 8.9 (Afanas'ev and Stesmans, 2000), and MgO's barriers on GaN are 2.3 eV for holes and 0.1 for electrons, against a measured 1.2 and 2.8 (Supardan and colleagues, 2019)."], "quench_ps": 13.8, "partly_crystallised": false, "density_g_cm3": 5.306, "optical_permittivity_zz": 4.354, "gap_ev": {"r2scan": 2.436, "hse06": 3.172, "dielectric_dependent_pbe0": 3.749, "dielectric_dependent_pbe0_with_vibrations": 3.346}, "cations": {"La": {"anions_around": 5.9, "median_bond_angstrom": 2.459}, "Y": {"anions_around": 5.55, "median_bond_angstrom": 2.271}}, "largest_force_left_ev_angstrom": 0.043, "structure_from_learned_potential": {"lattice_angstrom": [[11.864, 0.0, 0.0], [0.0, 11.864, 0.0], [0.0, 0.0, 11.864]], "sites_fractional": [["Y", 0.905, 0.4768, 0.2872], ["La", 0.4461, 0.7957, 0.8362], ["O", 0.8113, 0.2007, 0.7145], ["La", 0.9159, 0.2087, 0.2125], ["O", 0.7672, 0.0938, 0.2694], ["N", 0.1741, 0.8224, 0.0615], ["O", 0.9856, 0.1071, 0.0569], ["La", 0.3488, 0.9043, 0.1161], ["O", 0.0814, 0.9107, 0.7702], ["Y", 0.7327, 0.4403, 0.1042], ["N", 0.4612, 0.3058, 0.2845], ["O", 0.6895, 0.8499, 0.2572], ["La", 0.633, 0.4848, 0.3982], ["Y", 0.1762, 0.321, 0.7087], ["O", 0.2074, 0.6291, 0.3518], ["O", 0.9323, 0.8638, 0.4705], ["O", 0.525, 0.07, 0.2221], ["N", 0.331, 0.9406, 0.7681], ["O", 0.7562, 0.5874, 0.254], ["Y", 0.8565, 0.0252, 0.4253], ["La", 0.7262, 0.9777, 0.1149], ["O", 0.8202, 0.9496, 0.7567], ["Y", 0.2867, 0.557, 0.9268], ["O", 0.2255, 0.0238, 0.2192], ["La", 0.4216, 0.2872, 0.88], ["O", 0.303, 0.3549, 0.0578], ["Y", 0.0355, 0.931, 0.1402], ["O", 0.4199, 0.7155, 0.6053], ["O", 0.0653, 0.7053, 0.6055], ["Y", 0.6537, 0.3141, 0.6506], ["La", 0.1386, 0.4209, 0.4126], ["Y", 0.9327, 0.8373, 0.6587], ["Y", 0.1428, 0.0589, 0.3948], ["Y", 0.0754, 0.7508, 0.4217], ["N", 0.5263, 0.3815, 0.5296], ["O", 0.081, 0.22, 0.8368], ["O", 0.2236, 0.2292, 0.3662], ["La", 0.8966, 0.1054, 0.8714], ["O", 0.438, 0.6066, 0.022], ["O", 0.5591, 0.1587, 0.741], ["O", 0.1958, 0.8904, 0.4682], ["La", 0.4123, 0.4977, 0.646], ["La", 0.234, 0.8126, 0.6489], ["Y", 0.4416, 0.439, 0.152], ["N", 0.3026, 0.4229, 0.8009], ["O", 0.0109, 0.7652, 0.2459], ["N", 0.5594, 0.8746, 0.9955], ["La", 0.5802, 0.5427, 0.8953], ["O", 0.3878, 0.1055, 0.9822], ["O", 0.9681, 0.3253, 0.377], ["O", 0.547, 0.4011, 0.7679], ["O", 0.4953, 0.5667, 0.2704], ["O", 0.8849, 0.8845, 0.0248], ["Y", 0.6332, 0.2121, 0.3272], ["Y", 0.9047, 0.2731, 0.5545], ["Y", 0.1352, 0.6543, 0.1718], ["N", 0.1189, 0.5686, 0.9987], ["O", 0.698, 0.9251, 0.5095], ["O", 0.7312, 0.1704, 0.5], ["O", 0.9149, 0.6989, 0.7922], ["O", 0.714, 0.0979, 0.9594], ["La", 0.5891, 0.7067, 0.1546], ["Y", 0.703, 0.0487, 0.6557], ["La", 0.3937, 0.683, 0.394], ["La", 0.0789, 0.7457, 0.8984], ["Y", 0.6218, 0.77, 0.609], ["O", 0.302, 0.1817, 0.7348], ["O", 0.6045, 0.6882, 0.4437], ["O", 0.7866, 0.4286, 0.5792], ["O", 0.7986, 0.7082, 0.5887], ["N", 0.7394, 0.3518, 0.2737], ["O", 0.2638, 0.6986, 0.8183], ["O", 0.6135, 0.6977, 0.7793], ["O", 0.5644, 0.9319, 0.7202], ["La", 0.3486, 0.1778, 0.1835], ["La", 0.5414, 0.9459, 0.3658], ["La", 0.202, 0.0533, 0.859], ["Y", 0.39, 0.2714, 0.4541], ["N", 0.4337, 0.8147, 0.2651], ["O", 0.4449, 0.0923, 0.4804], ["O", 0.9505, 0.5875, 0.4285], ["O", 0.277, 0.3914, 0.5512], ["N", 0.7119, 0.6125, 0.0108], ["O", 0.0358, 0.4016, 0.6047], ["La", 0.0892, 0.3855, 0.0353], ["La", 0.7695, 0.7712, 0.8998], ["O", 0.9925, 0.1138, 0.5122], ["La", 0.7957, 0.7391, 0.3838], ["Y", 0.423, 0.0606, 0.6603], ["Y", 0.5523, 0.0391, 0.9036], ["Y", 0.9188, 0.5647, 0.6131], ["O", 0.0817, 0.4723, 0.2188], ["O", 0.9033, 0.3751, 0.0949], ["O", 0.5676, 0.3864, 0.0288], ["O", 0.9924, 0.0336, 0.2926]]}, "structure_after_r2scan": {"lattice_angstrom": [[11.968, 0.273, 0.294], [0.273, 11.862, 0.176], [0.294, 0.176, 11.955]], "sites_fractional": [["Y", 0.9142, 0.4771, 0.2998], ["La", 0.4447, 0.7717, 0.8426], ["O", 0.8002, 0.1996, 0.7211], ["La", 0.9084, 0.2136, 0.22], ["O", 0.765, 0.1019, 0.2851], ["N", 0.1608, 0.8337, 0.0646], ["O", 0.9036, 0.0906, 0.0677], ["La", 0.3356, 0.9107, 0.1199], ["O", 0.0816, 0.8975, 0.7656], ["Y", 0.7481, 0.4666, 0.122], ["N", 0.4593, 0.316, 0.2881], ["O", 0.7035, 0.8638, 0.2381], ["La", 0.6349, 0.4984, 0.4017], ["Y", 0.1632, 0.308, 0.7111], ["O", 0.2195, 0.6426, 0.3387], ["O", 0.9361, 0.8631, 0.468], ["O", 0.546, 0.0868, 0.2165], ["N", 0.333, 0.9298, 0.7615], ["O", 0.7715, 0.5943, 0.2614], ["Y", 0.8591, 0.0278, 0.43], ["La", 0.7163, 0.0187, 0.1152], ["O", 0.825, 0.9464, 0.742], ["Y", 0.2907, 0.5411, 0.926], ["O", 0.2444, 0.0472, 0.23], ["La", 0.404, 0.2761, 0.8686], ["O", 0.3229, 0.3655, 0.0576], ["Y", 0.0036, 0.9173, 0.138], ["O", 0.4207, 0.7074, 0.5969], ["O", 0.0729, 0.6982, 0.5999], ["Y", 0.6402, 0.3157, 0.649], ["La", 0.1357, 0.4149, 0.4236], ["Y", 0.9404, 0.8314, 0.6536], ["Y", 0.143, 0.0614, 0.3933], ["Y", 0.083, 0.7509, 0.4231], ["N", 0.5202, 0.3911, 0.5293], ["O", 0.0697, 0.1875, 0.828], ["O", 0.2249, 0.231, 0.3896], ["La", 0.8924, 0.0899, 0.8588], ["O", 0.4529, 0.5887, 0.984], ["O", 0.546, 0.1573, 0.7352], ["O", 0.1947, 0.8887, 0.4671], ["La", 0.3924, 0.5008, 0.6509], ["La", 0.237, 0.8061, 0.6493], ["Y", 0.4617, 0.4457, 0.1458], ["N", 0.2719, 0.4059, 0.8077], ["O", 0.9994, 0.762, 0.2512], ["N", 0.527, 0.8616, 0.9958], ["La", 0.6228, 0.5222, 0.8871], ["O", 0.3764, 0.0987, 0.9815], ["O", 0.9702, 0.3204, 0.3842], ["O", 0.5236, 0.4054, 0.7713], ["O", 0.5121, 0.5752, 0.256], ["O", 0.9087, 0.8597, 0.9949], ["Y", 0.6315, 0.2226, 0.3439], ["Y", 0.8974, 0.2713, 0.561], ["Y", 0.1368, 0.6595, 0.1755], ["N", 0.1262, 0.572, 0.0104], ["O", 0.6983, 0.9324, 0.5068], ["O", 0.7293, 0.1806, 0.511], ["O", 0.9116, 0.6953, 0.7866], ["O", 0.6998, 0.0563, 0.9274], ["La", 0.5958, 0.7261, 0.1447], ["Y", 0.6994, 0.0499, 0.6591], ["La", 0.4003, 0.6899, 0.3874], ["La", 0.0657, 0.743, 0.904], ["Y", 0.6248, 0.7708, 0.6056], ["O", 0.2989, 0.1731, 0.7281], ["O", 0.6086, 0.7131, 0.4326], ["O", 0.7782, 0.4321, 0.5898], ["O", 0.7994, 0.7093, 0.5821], ["N", 0.7415, 0.3601, 0.2894], ["O", 0.2686, 0.6818, 0.8118], ["O", 0.615, 0.6874, 0.7746], ["O", 0.5682, 0.9267, 0.7215], ["La", 0.3668, 0.1867, 0.187], ["La", 0.5518, 0.9473, 0.3606], ["La", 0.2009, 0.0343, 0.8565], ["Y", 0.3887, 0.2789, 0.4591], ["N", 0.4373, 0.8292, 0.2654], ["O", 0.465, 0.1029, 0.4772], ["O", 0.9613, 0.5832, 0.4344], ["O", 0.2693, 0.3951, 0.5588], ["N", 0.7176, 0.6264, 0.009], ["O", 0.0253, 0.3927, 0.6098], ["La", 0.1039, 0.3949, 0.0575], ["La", 0.7638, 0.7839, 0.8924], ["O", 0.9854, 0.1083, 0.5169], ["La", 0.8053, 0.7485, 0.3752], ["Y", 0.4247, 0.0548, 0.6537], ["Y", 0.5331, 0.0184, 0.8951], ["Y", 0.9152, 0.5631, 0.6154], ["O", 0.0923, 0.4768, 0.2312], ["O", 0.9168, 0.39, 0.1134], ["O", 0.6071, 0.3935, 0.045], ["O", 0.998, 0.0374, 0.2899]]}, "run_times": ["r²SCAN and HSE06 on the channel's crystal in our DFT code (8 atoms): 8 s on 16 vCPUs (Intel Xeon).", "melt, quench and vibrations of the glass with PET-MAD, 6 runs (95 atoms): 1,228 to 1,261 s each on 4 vCPUs (AMD EPYC).", "r²SCAN relaxation of the glass in our DFT code, 6 runs (95 atoms): 163 to 711 s each on 16 vCPUs (AMD EPYC, Intel Xeon).", "levels of the glass in our DFT code, once with HSE06 and twice with dielectric-dependent PBE0, 6 runs (95 atoms): 277 to 1,342 s each on 16 vCPUs (AMD EPYC, Intel Xeon).", "melt and quench of the insulator on the channel with PET-MAD, 10 runs (269 atoms): 788 to 1,867 s each on 16 vCPUs (AMD EPYC, Intel Xeon).", "r²SCAN relaxation of the stack in our DFT code, 10 runs (365 atoms): 252 to 620 s each on 16 vCPUs (AMD EPYC, Intel Xeon)."]}